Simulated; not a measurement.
{"material": "amorphous SiO₂/largely crystalline HfO₂ with an oxide layer of 75% Ga and 25% Sc", "family": "dipole layers between amorphous silica and largely crystalline hafnia", "design": {"dopant": "Sc", "codopant": "Ga", "share": 75}, "added_cations_1e14_per_cm2": {"Ga": 5.44, "Sc": 1.81}, "method": "Learned potentials made this structure. NEP89 quenched the two films, and PET-MAD relaxed them, and then, with every mass set to 25 u, melted the middle of the stack at 5000 K, held it at 3200 K for 4.5 ps, cooled it to 1400 K in 9 ps and then to 100 K, and relaxed it. r²SCAN at 500 eV (PAW, Γ point, dipole correction) then relaxed it for up to 12 steps, towards 0.12 eV/Å. Atoms tagged 0 stayed where the potentials put them, and those tagged 2 moved as one body. The undoped stacks' and crystalline oxides' values were calculated beforehand in the DFT code, with the same PAW files. A threshold shift is the vacuum step of a blank, which is the same stack with a layer of HfO₂, less this stack's.", "check_against_measurements": "This method missed its check: for six elements, differences between mean shifts were 0.32 V off, where 0.25 was allowed and predicting no change gives 0.44. That supports a large change's direction, and not its size. The other quantities are unchecked. No measured shift was compared for Ga. Measured with Sc alone, in other stacks: −0.05 V for a whole film of its oxide, with fixed charge taken out (Adachi et al., ECS Transactions 11(4), 157, 2007).", "limits": "There is no silicon channel, gate metal or fixed charge, and the layer was put at the interface by hand. The potentials have no explicit long-range electrostatics. PET-MAD's energies favour large dipoles more than r²SCAN's do, so it probably exaggerates differences between layers. The slab's free faces can set its gap. The melt's height is fixed by an assumed volume for each oxide, which the added thickness mostly repeats.", "note": "This is one small glass. Its step scatters from glass to glass by 0.6 to 1.2 V, depending on the layer, so only the mean of many is a prediction. A state's shares are as the DFT code divides it among the atoms, and another division would give other shares.", "zero_of_the_shifts": "The blank only adds HfO₂ to HfO₂, which should shift nothing, yet its vacuum step lies 0.26 ± 0.05 V from that of the stack with no layer, for an unknown cause. So the zero of these shifts is unsure by about that much, and those from the blank were mostly more negative than the measured ones.", "threshold_shift_of_all_cells_V": {"mean": 0.043, "standard_error": 0.068, "cells": 127, "mean_from_the_stack_with_no_layer": 0.308}, "r2SCAN": {"vacuum_step_hafnia_less_silica_eV": -1.71, "slab_gap_eV": 3.836, "highest_filled_state_shares": {"O": 0.95, "Si": 0.0, "Hf": 0.02, "Ga": 0.01, "Sc": 0.02}, "lowest_empty_state_shares": {"O": 0.44, "Si": 0.0, "Hf": 0.43, "Ga": 0.1, "Sc": 0.03}, "threshold_shift_V": 0.826, "largest_force_left_eV_per_angstrom": 0.259, "dopants": {"Ga": {"effective_coordination_number": 4.37, "oxygen_bond_angstrom": 1.893, "share_of_its_oxygens_on_Si": 0.12, "share_of_its_oxygens_on_Hf": 0.92}, "Sc": {"effective_coordination_number": 3.99, "oxygen_bond_angstrom": 2.044, "share_of_its_oxygens_on_Si": 0.22, "share_of_its_oxygens_on_Hf": 0.89}}, "Si_O_Si_bridges": 46, "oxygens_on_one_Si": 4, "O_O_bonds": 0}, "structure_from_the_learned_potentials": {"cell_angstrom": [10.5, 10.5, 28.0], "elements": "O Si O O O O Si O O O Si O O Si O O Si Si Si O O Si O O O Si Si O Si O O O Si O O Si Si O O Si O Si O Si O O O O Si Si O O Si O O Si O O Si O O O O O O O Si O O O Si O O O Hf O O O O O Hf O O Hf O O Hf O O O Hf O O O Hf O O O Hf O Hf O O O O O O O O O O O Hf O O Hf Hf Hf O O Hf O O Hf Hf Hf Hf Hf Hf Hf O O O Hf Hf Hf O O O O O O Hf O O O Ga O Ga Ga O O Sc O O Ga O Ga O Ga O O O Sc", "tags": "01001000101100110111010010110011010010011000100000010010000101110110111111221222111211221221211221211122211212222211212222212122211111112111121211111111111111111111", "positions_angstrom": [[7.891, 5.193, 6.218], [9.388, 1.47, 10.384], [6.822, 0.282, 7.948], [1.609, 0.13, 7.899], [1.962, 1.598, 10.142], [0.536, 1.276, 5.777], [8.693, 3.921, 6.882], [8.406, 7.182, 7.92], [3.424, 9.117, 11.788], [0.491, 7.145, 7.812], [8.453, 4.934, 9.944], [7.898, 1.768, 9.761], [2.058, 3.404, 5.268], [9.74, 7.282, 8.858], [9.567, 6.14, 9.99], [7.052, 8.903, 9.809], [4.563, 2.6, 8.157], [2.339, 8.019, 11.289], [2.012, 5.114, 11.247], [5.57, 4.831, 12.076], [5.439, 8.671, 7.651], [9.863, 9.048, 11.169], [3.94, 5.146, 5.13], [1.858, 6.798, 5.539], [2.186, 5.245, 9.63], [4.308, 0.776, 5.828], [5.808, 5.883, 10.845], [0.831, 8.536, 11.709], [6.03, 9.64, 8.802], [7.02, 7.79, 5.745], [6.012, 9.787, 12.052], [4.014, 1.203, 11.761], [7.302, 1.797, 8.214], [9.882, 8.693, 9.593], [4.41, 7.724, 5.384], [0.564, 7.515, 6.216], [6.99, 8.614, 11.41], [9.622, 7.086, 5.588], [4.414, 2.258, 5.079], [3.217, 2.305, 10.867], [9.547, 0.119, 11.279], [1.221, 1.483, 8.701], [6.127, 2.892, 8.255], [3.434, 6.524, 5.866], [5.5, 3.261, 14.131], [3.928, 3.719, 7.202], [5.436, 10.142, 5.471], [4.317, 1.161, 7.42], [8.194, 6.815, 6.339], [3.628, 3.622, 5.613], [8.135, 2.38, 6.93], [6.941, 5.476, 9.767], [0.884, 2.815, 6.197], [3.536, 6.479, 7.475], [10.162, 1.311, 8.971], [1.424, 10.497, 6.277], [8.848, 4.271, 8.443], [2.868, 0.084, 5.54], [5.616, 8.594, 6.035], [10.093, 2.573, 11.252], [0.703, 9.109, 5.958], [2.677, 6.5, 11.908], [2.878, 3.7, 11.743], [4.834, 10.207, 9.763], [10.112, 3.799, 6.109], [4.107, 2.829, 9.66], [3.198, 6.431, 9.058], [1.507, 2.741, 7.714], [4.562, 6.166, 9.876], [8.533, 8.422, 11.915], [4.567, 10.2, 11.377], [2.543, 7.81, 9.675], [8.809, 5.387, 16.728], [6.986, 6.266, 19.204], [10.144, 0.801, 21.391], [8.396, 10.184, 21.104], [10.212, 0.837, 19.077], [6.644, 9.862, 22.916], [8.395, 7.461, 20.912], [8.392, 2.211, 20.905], [9.58, 3.76, 15.623], [6.358, 0.639, 15.618], [9.814, 3.382, 18.937], [4.893, 8.715, 22.493], [10.034, 6.137, 19.314], [8.204, 0.044, 17.394], [1.392, 8.717, 22.497], [1.392, 4.938, 21.107], [8.435, 9.21, 14.863], [4.893, 10.185, 21.102], [8.393, 3.462, 22.491], [6.478, 0.963, 19.141], [8.394, 4.936, 21.105], [8.574, 2.426, 16.713], [8.466, 4.86, 18.619], [3.144, 2.17, 22.86], [3.148, 7.421, 22.869], [3.973, 5.864, 14.953], [6.643, 6.05, 21.396], [3.144, 1.084, 19.374], [1.642, 1.881, 15.381], [4.794, 3.233, 16.794], [4.891, 4.937, 21.105], [6.64, 7.422, 22.864], [6.642, 2.17, 22.858], [3.114, 6.642, 19.323], [2.736, 3.676, 15.013], [4.889, 7.462, 20.909], [4.299, 8.911, 17.878], [4.891, 2.211, 20.905], [10.14, 2.168, 22.863], [1.393, 10.186, 21.104], [3.143, 0.801, 21.39], [1.39, 7.464, 20.914], [8.31, 4.344, 11.505], [8.382, 0.694, 15.326], [8.395, 8.714, 22.495], [3.125, 4.728, 16.705], [3.142, 9.863, 22.917], [1.39, 2.213, 20.907], [4.892, 3.462, 22.49], [10.145, 9.861, 22.92], [10.14, 7.419, 22.873], [1.217, 7.199, 18.616], [10.143, 6.052, 21.398], [1.267, 2.508, 18.683], [1.391, 3.464, 22.493], [6.645, 0.799, 21.389], [3.142, 6.052, 21.397], [8.329, 1.816, 18.636], [10.408, 0.442, 15.88], [9.134, 4.876, 13.957], [6.885, 5.92, 14.608], [7.208, 4.232, 13.392], [4.998, 7.296, 18.781], [4.84, 2.414, 18.645], [6.642, 4.61, 22.918], [1.693, 6.087, 17.108], [6.621, 8.758, 19.008], [6.991, 3.45, 18.742], [6.45, 7.959, 16.398], [10.142, 4.609, 22.921], [6.155, 9.99, 17.424], [3.141, 4.61, 22.92], [3.371, 1.132, 14.868], [0.275, 2.794, 14.157], [5.502, 6.456, 15.724], [9.635, 8.307, 18.009], [8.214, 7.901, 19.094], [10.046, 3.747, 12.625], [4.606, 0.811, 17.397], [4.808, 5.883, 17.369], [3.979, 4.41, 13.593], [2.989, 3.614, 18.572], [1.512, 9.15, 18.022], [10.34, 10.06, 17.573], [0.636, 5.019, 11.968], [3.01, 10.313, 17.983], [6.222, 7.226, 11.665], [4.952, 1.91, 15.416], [1.874, 1.169, 17.29], [8.133, 2.55, 14.225], [0.837, 3.371, 16.744], [8.172, 7.413, 15.444]]}, "structure_after_r2SCAN": {"cell_angstrom": [10.5, 10.5, 28.0], "elements": "O Si O O O O Si O O O Si O O Si O O Si Si Si O O Si O O O Si Si O Si O O O Si O O Si Si O O Si O Si O Si O O O O Si Si O O Si O O Si O O Si O O O O O O O Si O O O Si O O O Hf O O O O O Hf O O Hf O O Hf O O O Hf O O O Hf O O O Hf O Hf O O O O O O O O O O O Hf O O Hf Hf Hf O O Hf O O Hf Hf Hf Hf Hf Hf Hf O O O Hf Hf Hf O O O O O O Hf O O O Ga O Ga Ga O O Sc O O Ga O Ga O Ga O O O Sc", "tags": "01001000101100110111010010110011010010011000100000010010000101110110111111221222111211221221211221211122211212222211212222212122211111112111121211111111111111111111", "positions_angstrom": [[7.891, 5.193, 6.218], [9.387, 1.471, 10.357], [6.822, 0.282, 7.948], [1.609, 0.13, 7.899], [1.957, 1.567, 10.139], [0.536, 1.276, 5.777], [8.693, 3.921, 6.882], [8.406, 7.182, 7.92], [3.428, 9.078, 11.797], [0.491, 7.145, 7.812], [8.418, 4.995, 9.859], [7.892, 1.761, 9.756], [2.058, 3.404, 5.268], [9.74, 7.282, 8.858], [9.571, 6.149, 9.978], [7.092, 8.953, 9.8], [4.563, 2.6, 8.157], [2.318, 8.002, 11.298], [1.91, 5.089, 11.182], [5.541, 4.874, 11.855], [5.439, 8.671, 7.651], [9.865, 9.051, 11.171], [3.94, 5.146, 5.13], [1.858, 6.798, 5.539], [2.133, 5.26, 9.577], [4.308, 0.776, 5.828], [5.801, 5.972, 10.694], [0.819, 8.524, 11.741], [6.03, 9.64, 8.802], [7.02, 7.79, 5.745], [6.004, 9.802, 12.051], [4.008, 1.191, 11.731], [7.302, 1.797, 8.214], [9.892, 8.692, 9.598], [4.41, 7.724, 5.384], [0.564, 7.515, 6.216], [6.992, 8.654, 11.391], [9.622, 7.086, 5.588], [4.414, 2.258, 5.079], [3.2, 2.296, 10.853], [9.564, 0.126, 11.271], [1.221, 1.483, 8.701], [6.127, 2.892, 8.255], [3.434, 6.524, 5.866], [5.401, 3.522, 13.957], [3.928, 3.719, 7.202], [5.436, 10.142, 5.471], [4.317, 1.161, 7.42], [8.194, 6.815, 6.339], [3.628, 3.622, 5.613], [8.135, 2.38, 6.93], [6.934, 5.587, 9.62], [0.884, 2.815, 6.197], [3.536, 6.479, 7.475], [10.157, 1.299, 8.945], [1.424, 10.497, 6.277], [8.848, 4.271, 8.443], [2.868, 0.084, 5.54], [5.616, 8.594, 6.035], [10.115, 2.591, 11.184], [0.703, 9.109, 5.958], [2.64, 6.45, 11.878], [2.802, 3.704, 11.665], [4.816, 10.163, 9.76], [10.112, 3.799, 6.109], [4.097, 2.821, 9.655], [3.131, 6.465, 9.032], [1.507, 2.741, 7.714], [4.519, 6.271, 9.808], [8.527, 8.422, 11.909], [4.552, 10.186, 11.372], [2.466, 7.825, 9.679], [8.754, 5.916, 16.488], [6.902, 6.717, 18.884], [10.09, 1.261, 21.043], [8.342, 10.645, 20.756], [10.152, 1.282, 18.747], [6.59, 10.323, 22.568], [8.341, 7.922, 20.564], [8.338, 2.672, 20.557], [9.721, 4.289, 15.604], [6.353, 0.989, 15.294], [9.74, 3.824, 18.41], [4.839, 9.176, 22.145], [9.995, 6.548, 18.992], [8.184, 0.477, 17.065], [1.338, 9.178, 22.149], [1.338, 5.399, 20.759], [8.373, 9.524, 14.586], [4.839, 10.646, 20.754], [8.339, 3.923, 22.143], [6.452, 1.411, 18.797], [8.34, 5.397, 20.757], [8.522, 2.866, 16.21], [8.374, 5.326, 18.358], [3.09, 2.63, 22.512], [3.094, 7.882, 22.521], [3.872, 6.182, 14.703], [6.589, 6.51, 21.048], [3.1, 1.491, 19.029], [1.607, 2.169, 15.101], [4.649, 3.6, 16.476], [4.837, 5.398, 20.758], [6.586, 7.882, 22.516], [6.588, 2.631, 22.511], [3.052, 7.095, 18.982], [2.654, 3.976, 14.656], [4.835, 7.923, 20.561], [4.25, 9.313, 17.502], [4.837, 2.672, 20.557], [10.086, 2.629, 22.516], [1.339, 10.647, 20.756], [3.089, 1.261, 21.042], [1.336, 7.925, 20.566], [8.256, 4.376, 11.367], [8.382, 1.033, 14.87], [8.341, 9.175, 22.147], [3.008, 5.057, 16.374], [3.088, 10.324, 22.569], [1.336, 2.674, 20.559], [4.838, 3.923, 22.143], [10.091, 10.322, 22.572], [10.086, 7.88, 22.525], [1.159, 7.617, 18.274], [10.089, 6.513, 21.051], [1.293, 2.9, 18.398], [1.337, 3.925, 22.145], [6.591, 1.26, 21.041], [3.088, 6.513, 21.05], [8.281, 2.245, 18.204], [10.388, 0.765, 15.572], [8.979, 4.963, 13.863], [6.785, 6.218, 14.359], [7.12, 4.287, 13.188], [4.931, 7.707, 18.421], [4.808, 2.842, 18.309], [6.588, 5.071, 22.57], [1.597, 6.482, 16.776], [6.555, 9.21, 18.696], [6.94, 3.878, 18.335], [6.361, 8.299, 16.14], [10.088, 5.07, 22.573], [6.133, 10.376, 17.064], [3.087, 5.071, 22.572], [3.304, 1.376, 14.585], [0.075, 3.02, 14.101], [5.424, 6.756, 15.453], [9.603, 8.729, 17.744], [8.143, 8.382, 18.762], [9.869, 3.779, 12.514], [4.585, 1.205, 17.067], [4.709, 6.235, 17.097], [3.931, 4.743, 13.337], [2.975, 4.031, 18.344], [1.472, 9.555, 17.699], [10.277, 10.454, 17.26], [0.543, 5.036, 11.913], [2.982, 10.692, 17.637], [6.206, 7.271, 11.58], [4.862, 2.175, 15.162], [1.831, 1.549, 17.004], [7.964, 2.475, 13.456], [1.027, 3.82, 16.5], [8.045, 7.706, 15.134]]}, "run_times": ["melt and quench of 2 cells with the learned potential PET-MAD, 64 runs (164 atoms): 2,055 to 5,384 s each on 4 vCPUs (AMD EPYC, Intel Xeon).", "r²SCAN relaxation, 128 runs (164 atoms): 103 to 858 s each on 16 vCPUs (AMD EPYC, Intel Xeon).", "HSE06 single point, 4 runs (164 atoms): 388 to 704 s each on 16 vCPUs (AMD EPYC, Intel Xeon)."]}